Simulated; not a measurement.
{"material": "amorphous SiO₂/largely crystalline HfO₂ with an oxide layer of 75% Ta and 25% Y", "family": "dipole layers between amorphous silica and largely crystalline hafnia", "design": {"dopant": "Ta", "codopant": "Y", "share": 25}, "added_cations_1e14_per_cm2": {"Ta": 5.44, "Y": 1.81}, "method": "Learned potentials made this structure. NEP89 quenched the two films, and PET-MAD relaxed them, and then, with every mass set to 25 u, melted the middle of the stack at 5000 K, held it at 3200 K for 4.5 ps, cooled it to 1400 K in 9 ps and then to 100 K, and relaxed it. r²SCAN at 500 eV (PAW, Γ point, dipole correction) then relaxed it for up to 12 steps, towards 0.12 eV/Å. Atoms tagged 0 stayed where the potentials put them, and those tagged 2 moved as one body. The undoped stacks' and crystalline oxides' values were calculated beforehand in the DFT code, with the same PAW files. A threshold shift is the vacuum step of a blank, which is the same stack with a layer of HfO₂, less this stack's.", "check_against_measurements": "This method missed its check: for six elements, differences between mean shifts were 0.32 V off, where 0.25 was allowed and predicting no change gives 0.44. That supports a large change's direction, and not its size. The other quantities are unchecked. Measured with Y alone, in other stacks: −0.14 V for 0.1 nm of its oxide, and −0.22 V for 0.7 nm (Zheng et al., IEEE Transactions on Electron Devices, 2022).", "limits": "There is no silicon channel, gate metal or fixed charge, and the layer was put at the interface by hand. The potentials have no explicit long-range electrostatics. PET-MAD's energies favour large dipoles more than r²SCAN's do, so it probably exaggerates differences between layers. The slab's free faces can set its gap. The melt's height is fixed by an assumed volume for each oxide, which the added thickness mostly repeats.", "note": "This is one small glass. Its step scatters from glass to glass by 0.6 to 1.2 V, depending on the layer, so only the mean of many is a prediction. A state's shares are as the DFT code divides it among the atoms, and another division would give other shares.", "zero_of_the_shifts": "The blank only adds HfO₂ to HfO₂, which should shift nothing, yet its vacuum step lies 0.26 ± 0.05 V from that of the stack with no layer, for an unknown cause. So the zero of these shifts is unsure by about that much, and those from the blank were mostly more negative than the measured ones. This layer's mean shift is negative from the blank and positive from the stack with no layer, so the calculation doesn't show which way it moves a threshold.", "threshold_shift_of_all_cells_V": {"mean": -0.207, "standard_error": 0.069, "cells": 126, "mean_from_the_stack_with_no_layer": 0.056}, "r2SCAN": {"vacuum_step_hafnia_less_silica_eV": -1.762, "slab_gap_eV": 4.069, "highest_filled_state_shares": {"O": 0.96, "Si": 0.01, "Hf": 0.01, "Ta": 0.01, "Y": 0.01}, "lowest_empty_state_shares": {"O": 0.37, "Si": 0.0, "Hf": 0.24, "Ta": 0.38, "Y": 0.01}, "threshold_shift_V": 0.072, "largest_force_left_eV_per_angstrom": 0.107, "dopants": {"Ta": {"effective_coordination_number": 4.68, "oxygen_bond_angstrom": 1.921, "share_of_its_oxygens_on_Si": 0.16, "share_of_its_oxygens_on_Hf": 0.68}, "Y": {"effective_coordination_number": 5.82, "oxygen_bond_angstrom": 2.252, "share_of_its_oxygens_on_Si": 0.15, "share_of_its_oxygens_on_Hf": 0.77}}, "Si_O_Si_bridges": 43, "oxygens_on_one_Si": 10, "O_O_bonds": 0}, "structure_from_the_learned_potentials": {"cell_angstrom": [10.5, 10.5, 30.0], "elements": "O O O O O O O O O Si O O Si Si O Si Si Si O O O O O O O Si O O O O O Si O O O O O O O O O O Si Si Si O Si O O O Si O O O Si Si O O Si Si Si O Si O Si Si O O Si O Si Si O Hf O O O O O O O Hf Hf O O O Hf Hf O Hf O O O Hf Hf O Hf O O O Hf O O O O O O Hf O O O O Hf O O Hf O Hf Hf O O O O Hf O Hf O O O O O Hf O Hf Hf O Hf Hf O Hf O Hf O O Ta O O O O O Ta O Ta O Y Ta O O O O O O O Ta O Ta Y O O O", "tags": "10010001001010111010110111011000110111100011001000000010111011111011000022212112122111212112221111111212121121222111112212211211122222122122212211111111111111111111111111", "positions_angstrom": [[2.685, 2.588, 10.309], [7.977, 2.748, 7.069], [0.426, 9.484, 7.651], [8.761, 10.208, 14.032], [2.584, 2.646, 5.942], [4.185, 0.449, 6.403], [9.515, 9.741, 5.465], [1.696, 5.624, 10.151], [2.039, 4.202, 7.968], [7.746, 1.691, 8.265], [10.422, 9.372, 12.29], [6.371, 1.012, 7.808], [2.376, 1.145, 9.683], [0.568, 9.525, 6.025], [5.799, 2.017, 17.152], [5.368, 5.167, 9.945], [1.9, 5.536, 11.761], [9.56, 9.828, 8.439], [6.106, 10.445, 10.54], [1.297, 8.131, 5.528], [8.524, 6.219, 10.316], [3.631, 0.212, 9.967], [8.597, 4.931, 5.828], [7.97, 8.116, 12.205], [7.516, 2.072, 9.835], [3.603, 3.148, 11.519], [0.085, 3.268, 6.44], [8.133, 7.649, 16.276], [6.067, 6.29, 10.994], [8.351, 9.051, 7.684], [9.152, 0.88, 8.269], [5.559, 10.349, 7.061], [4.069, 1.953, 12.502], [7.999, 5.518, 12.767], [2.138, 6.81, 7.703], [1.042, 0.564, 10.407], [9.799, 9.177, 9.87], [6.622, 1.938, 12.338], [2.668, 4.22, 12.284], [9.245, 4.48, 8.411], [2.243, 1.184, 8.094], [7.773, 6.522, 7.779], [7.589, 6.614, 11.603], [3.03, 8.295, 11.681], [9.147, 3.828, 6.903], [1.614, 5.299, 5.645], [5.424, 2.002, 13.455], [8.038, 7.598, 5.442], [1.598, 0.23, 5.692], [6.657, 4.666, 9.038], [1.607, 3.85, 6.45], [4.051, 5.562, 8.961], [10.165, 6.702, 6.808], [6.602, 9.758, 5.921], [7.126, 1.082, 11.073], [1.216, 6.734, 6.368], [2.9, 9.266, 13.005], [2.827, 6.786, 12.219], [4.863, 9.702, 9.859], [2.69, 1.112, 6.524], [6.795, 7.573, 17.108], [0.45, 5.484, 12.498], [8.81, 9.54, 12.57], [4.395, 8.468, 10.822], [0.54, 9.576, 10.822], [8.066, 5.465, 8.959], [4.867, 3.935, 10.868], [8.397, 0.214, 11.526], [8.619, 6.443, 6.406], [5.19, 9.317, 8.293], [2.451, 5.576, 8.716], [8.099, 9.102, 6.072], [5.546, 3.96, 22.741], [4.076, 7.46, 24.128], [2.78, 2.214, 24.503], [6.963, 3.972, 18.959], [5.223, 9.21, 24.554], [6.886, 5.771, 20.829], [6.956, 2.214, 20.903], [8.076, 3.962, 22.551], [6.048, 6.111, 17.03], [6.662, 5.71, 23.032], [1.412, 2.213, 23.028], [4.524, 3.89, 18.801], [3.074, 7.826, 15.509], [7.671, 2.114, 15.282], [1.413, 9.212, 23.026], [10.105, 7.602, 16.278], [10.474, 2.21, 24.555], [8.372, 0.421, 20.472], [4.316, 7.564, 18.64], [2.781, 9.215, 24.501], [2.78, 5.716, 24.502], [4.076, 0.46, 24.131], [3.072, 3.955, 20.399], [3.487, 5.466, 17.009], [8.323, 3.971, 20.433], [1.89, 0.769, 18.659], [9.797, 3.07, 14.081], [9.902, 0.485, 19.055], [5.709, 5.614, 19.101], [2.826, 7.462, 22.544], [6.042, 9.05, 17.054], [5.221, 5.71, 24.553], [0.775, 9.142, 17.08], [8.03, 5.713, 24.507], [9.484, 2.229, 20.691], [5.698, 2.186, 19.258], [0.296, 3.963, 22.742], [4.22, 9.196, 20.676], [0.297, 7.462, 22.741], [10.474, 9.212, 24.554], [9.327, 7.462, 24.134], [1.045, 0.528, 14.955], [1.853, 7.534, 18.974], [3.069, 0.486, 20.42], [1.702, 3.706, 18.943], [0.405, 9.189, 19.102], [4.075, 3.959, 24.132], [8.076, 0.462, 22.549], [9.45, 9.136, 20.648], [8.032, 2.214, 24.508], [8.078, 7.461, 22.549], [9.519, 1.241, 15.222], [1.748, 5.68, 20.883], [6.663, 2.212, 23.033], [4.229, 5.725, 20.516], [0.199, 1.91, 16.99], [9.393, 5.719, 20.581], [2.826, 0.462, 22.545], [5.548, 0.462, 22.741], [9.329, 0.46, 24.132], [0.297, 0.462, 22.737], [1.411, 5.713, 23.028], [3.148, 7.463, 20.496], [5.223, 2.211, 24.558], [6.664, 9.211, 23.031], [5.657, 9.334, 19.18], [5.55, 7.461, 22.74], [9.326, 3.961, 24.135], [8.032, 9.214, 24.506], [8.354, 7.449, 20.408], [2.823, 3.962, 22.547], [10.473, 5.712, 24.556], [0.309, 2.258, 19.19], [5.6, 0.692, 14.464], [9.731, 5.811, 15.132], [0.547, 8.241, 14.623], [6.919, 9.168, 20.858], [7.005, 0.454, 19.001], [2.064, 9.3, 14.707], [2.998, 2.583, 16.375], [6.707, 0.759, 16.067], [1.588, 2.103, 20.842], [4.781, 3.857, 16.267], [2.836, 7.096, 17.204], [1.674, 9.331, 20.783], [1.051, 6.346, 16.953], [3.142, 10.264, 16.046], [4.183, 2.228, 20.702], [6.984, 7.503, 18.823], [1.803, 8.595, 10.668], [8.411, 0.13, 16.542], [1.997, 1.132, 16.689], [5.31, 3.352, 14.302], [9.58, 4.855, 13.631], [0.453, 5.614, 19.033], [4.49, 0.47, 18.925], [9.704, 7.562, 18.646], [9.676, 3.763, 18.813]]}, "structure_after_r2SCAN": {"cell_angstrom": [10.5, 10.5, 30.0], "elements": "O O O O O O O O O Si O O Si Si O Si Si Si O O O O O O O Si O O O O O Si O O O O O O O O O O Si Si Si O Si O O O Si O O O Si Si O O Si Si Si O Si O Si Si O O Si O Si Si O Hf O O O O O O O Hf Hf O O O Hf Hf O Hf O O O Hf Hf O Hf O O O Hf O O O O O O Hf O O O O Hf O O Hf O Hf Hf O O O O Hf O Hf O O O O O Hf O Hf Hf O Hf Hf O Hf O Hf O O Ta O O O O O Ta O Ta O Y Ta O O O O O O O Ta O Ta Y O O O", "tags": "10010001001010111010110111011000110111100011001000000010111011111011000022212112122111212112221111111212121121222111112212211211122222122122212211111111111111111111111111", "positions_angstrom": [[2.634, 2.579, 10.291], [7.977, 2.748, 7.069], [0.426, 9.484, 7.651], [8.644, 10.103, 13.953], [2.584, 2.646, 5.942], [4.185, 0.449, 6.403], [9.515, 9.741, 5.465], [1.68, 5.585, 10.147], [2.039, 4.202, 7.968], [7.746, 1.691, 8.265], [10.422, 9.377, 12.249], [6.371, 1.012, 7.808], [2.367, 1.127, 9.676], [0.568, 9.525, 6.025], [5.438, 2.039, 16.969], [5.355, 5.155, 9.927], [1.848, 5.491, 11.762], [9.56, 9.828, 8.439], [6.094, 10.402, 10.549], [1.297, 8.131, 5.528], [8.527, 6.219, 10.301], [3.627, 0.202, 9.967], [8.597, 4.931, 5.828], [7.953, 8.092, 12.131], [7.492, 2.066, 9.832], [3.572, 3.132, 11.485], [0.085, 3.268, 6.44], [7.711, 7.614, 15.959], [6.032, 6.304, 10.944], [8.351, 9.051, 7.684], [9.152, 0.88, 8.269], [5.559, 10.349, 7.061], [4.028, 1.894, 12.416], [7.897, 5.465, 12.679], [2.138, 6.81, 7.703], [1.038, 0.508, 10.371], [9.769, 9.13, 9.851], [6.603, 1.879, 12.336], [2.642, 4.186, 12.282], [9.245, 4.48, 8.411], [2.243, 1.184, 8.094], [7.773, 6.522, 7.779], [7.547, 6.599, 11.549], [2.974, 8.242, 11.611], [9.147, 3.828, 6.903], [1.614, 5.299, 5.645], [5.357, 1.944, 13.392], [8.038, 7.598, 5.442], [1.598, 0.23, 5.692], [6.657, 4.666, 9.038], [1.607, 3.85, 6.45], [4.051, 5.562, 8.961], [10.165, 6.702, 6.808], [6.602, 9.758, 5.921], [7.109, 1.055, 11.053], [1.216, 6.734, 6.368], [2.749, 9.268, 12.876], [2.778, 6.752, 12.203], [4.846, 9.681, 9.856], [2.69, 1.112, 6.524], [6.398, 7.55, 16.828], [0.398, 5.423, 12.502], [8.786, 9.5, 12.481], [4.357, 8.432, 10.791], [0.535, 9.522, 10.766], [8.066, 5.465, 8.959], [4.84, 3.921, 10.843], [8.406, 0.205, 11.463], [8.619, 6.443, 6.406], [5.19, 9.317, 8.293], [2.451, 5.576, 8.716], [8.099, 9.102, 6.072], [5.109, 3.95, 22.464], [3.64, 7.451, 23.851], [2.344, 2.204, 24.226], [6.559, 3.985, 18.698], [4.786, 9.2, 24.277], [6.467, 5.79, 20.562], [6.548, 2.179, 20.625], [7.639, 3.952, 22.274], [5.635, 6.097, 16.77], [6.226, 5.7, 22.754], [0.975, 2.203, 22.751], [4.125, 3.885, 18.577], [2.752, 7.764, 15.258], [7.429, 2.039, 15.266], [0.977, 9.202, 22.749], [9.698, 7.629, 16.051], [10.038, 2.2, 24.278], [7.962, 0.418, 20.188], [3.954, 7.542, 18.407], [2.345, 9.205, 24.224], [2.343, 5.706, 24.225], [3.64, 0.45, 23.854], [2.655, 3.951, 20.133], [3.096, 5.418, 16.807], [7.924, 3.965, 20.152], [1.509, 0.727, 18.442], [9.556, 2.999, 13.977], [9.509, 0.482, 18.828], [5.29, 5.62, 18.863], [2.39, 7.452, 22.266], [5.668, 9.047, 16.795], [4.784, 5.7, 24.276], [0.321, 9.19, 16.844], [7.594, 5.703, 24.23], [9.065, 2.231, 20.425], [5.27, 2.186, 19.018], [-0.141, 3.953, 22.464], [3.81, 9.18, 20.426], [-0.14, 7.453, 22.464], [10.038, 9.202, 24.277], [8.89, 7.452, 23.856], [0.8, 0.528, 14.751], [1.474, 7.567, 18.699], [2.666, 0.467, 20.173], [1.314, 3.694, 18.662], [0.001, 9.182, 18.844], [3.638, 3.95, 23.854], [7.64, 0.452, 22.272], [9.03, 9.124, 20.38], [7.596, 2.204, 24.231], [7.641, 7.451, 22.272], [9.231, 1.181, 15.127], [1.325, 5.676, 20.593], [6.227, 2.202, 22.756], [3.812, 5.72, 20.27], [-0.101, 1.894, 16.813], [8.984, 5.713, 20.296], [2.389, 0.452, 22.268], [5.112, 0.452, 22.464], [8.892, 0.45, 23.855], [-0.139, 0.452, 22.46], [0.975, 5.704, 22.75], [2.729, 7.458, 20.238], [4.786, 2.201, 24.281], [6.228, 9.202, 22.754], [5.244, 9.306, 18.929], [5.114, 7.451, 22.463], [8.89, 3.951, 23.858], [7.595, 9.204, 24.229], [7.951, 7.437, 20.128], [2.387, 3.952, 22.27], [10.037, 5.702, 24.279], [-0.083, 2.248, 18.923], [5.438, 0.624, 14.399], [9.421, 5.729, 15.076], [0.265, 8.151, 14.436], [6.5, 9.168, 20.576], [6.621, 0.431, 18.663], [1.743, 9.263, 14.484], [2.743, 2.52, 16.132], [6.434, 0.676, 16.062], [1.164, 2.102, 20.575], [4.503, 3.877, 16.061], [2.478, 7.066, 16.95], [1.257, 9.315, 20.539], [0.69, 6.395, 16.708], [2.79, 10.148, 15.928], [3.752, 2.217, 20.455], [6.604, 7.492, 18.535], [1.757, 8.499, 10.571], [8.155, 0.002, 16.425], [1.721, 1.096, 16.475], [5.216, 3.326, 14.184], [9.448, 4.788, 13.558], [0.051, 5.6, 18.739], [4.099, 0.453, 18.689], [9.302, 7.549, 18.367], [9.278, 3.758, 18.543]]}, "run_times": ["melt and quench of 2 cells with the learned potential PET-MAD, 64 runs (170 atoms): 2,291 to 6,774 s each on 4 vCPUs (AMD EPYC, Intel Xeon).", "r²SCAN relaxation, 128 runs (170 atoms): 118 to 1,296 s each on 16 vCPUs (AMD EPYC, Intel Xeon).", "HSE06 single point, 4 runs (170 atoms): 442 to 1,157 s each on 16 vCPUs (AMD EPYC)."]}